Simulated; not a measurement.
{"formula": "Ba3MgSb2O9", "space_group": "P6_3/mmc", "property": "refractive index and optical absorption", "method": {"name": "r²SCAN by independent particles, moved to HSE06's gap, without excitons, local fields, phonons or spin–orbit coupling", "program": "dft", "known_error": "In our tests on 54 crystals with direct gaps over 1.2 eV, it missed the refractive index measured below the gap by 3% on average, while Abbe numbers were about a quarter too high, and absorption near the edge was often only half the measured."}, "notes": ["If p, d or f levels of Sb form a band edge, spin–orbit coupling mixes them, which can brighten a weak or forbidden transition, though not one that parity forbids, and can shrink the spread between polarisations.", "The remaining notes are on the crystal's structure and ground state.", "The gap in r²SCAN is typically 20 to 30% too narrow, by our tests."], "structure": {"cell": {"a": 5.859, "c": 14.459}, "sites": [["Ba", "2b", 0, 0, 0.25], ["Ba", "4f", "1/3", "2/3", 0.0891], ["Mg", "2a", 0, 0, 0], ["Sb", "4f", "1/3", "2/3", 0.6512], ["O", "6h", 0.5185, 0.037, 0.25], ["O", "12k", 0.1692, 0.3384, 0.5837]], "relaxed_in": "r²SCAN", "starting_structure": "a measured one from the Crystallography Open Database"}, "values": {"refractive_index_at_long_wavelengths": 1.89, "electronic_permittivity": 3.58, "refractive_index_at_589_nm": 1.92, "refractive_index_at_589_nm_by_polarisation": {"across c": 1.92, "along c": 1.93}, "birefringence_at_long_wavelengths": 0.01, "birefringence_at_589_nm": 0.011, "abbe_number": 46, "onset_of_direct_absorption_at_1_per_μm_eV": 5.21, "onset_above_band_gap_eV": 0.39, "onset_of_direct_absorption_at_10_per_μm_eV": 5.9, "direct_absorption_at_589_nm_per_μm": 0, "efficiency_of_an_ideal_solar_cell_0.5_μm_thick_by_direct_absorption_percent": 0.0}, "ground_state": {"method": "r²SCAN", "program": "dft", "energy_above_hull_meV_per_atom": 0, "magnetic_order": "none"}, "notes_on_the_results": {"notes": ["Every transition is moved up by 1.02 eV, which makes the least direct gap 4.82 eV, as in HSE06. That is also its band gap.", "The transition across r²SCAN's least direct gap, at Γ, is forbidden or nearly so: its Kane energy 2|p|²/m is under 0.01 eV. The first transition at that point whose mean Kane energy is 1 eV or more lies 0.32 eV higher.", "Direct absorption that is under 1 per μm, but can still matter in a thick piece, begins at the least direct gap of 4.82 eV.", "Some polarisation reaches 1 per μm at 5.17 eV, and at 5.35 eV all of them do, a spread of 0.18 eV. By axis, it is first reached at 5.17 eV across c and 5.35 eV along c.", "Up to 12 eV, the mean ε₂, smoothed, has a peak of 5.9 at 9.8 eV.", "The onsets share the error of HSE06's gap. In our tests on crystals other than halides to which it gave 4 to 6 eV, HSE06 missed 14 measured band gaps by 0.4 eV on average, nearly always too narrow, and 28 edges of absorption by as much, either way."]}, "run_times": {"this_property": ["HSE06 single point with band energies (30 atoms, 32 k-points, bands at 1 k-point): 40 s on 16 vCPUs (AMD EPYC).", "r²SCAN single point with independent-particle optics, 2 runs (30 atoms, 50 k-points): 31 s (1 k-point for the optics, 83 empty bands) and 15 min (122 empty bands) on 4 vCPUs (AMD EPYC).", "Together these used 73 vCPU-minutes."]}}